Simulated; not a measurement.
{"series": "Ions by the loss of X from GaMe2X, in the gas", "what_changes": "the ligand X", "about": "These values are gathered from the members' own records, and the series may have further members that aren't given here. A pair of members is compared in the methods that have both. The methods disagree on it if two put it in opposite orders, each by more than any stated margin, and it's otherwise too close to tell if one is within that margin. Signs are counted likewise. A percentage is null where the mean size is within the margin. Agreement between methods doesn't show that they're right.", "quantities": [{"quantity": "the threshold at 0 K of dissociative attachment, with the electron on what is lost, in eV", "methods_and_checks": ["A threshold is the least energy that an electron has to bring for the parts at rest, with no barrier or resonance calculated, and a negative one means that the step gives out energy. Single points in PySCF, in a triple-zeta basis with diffuse functions (quadruple zeta for CCSD(T)), on ωB97X-D3(BJ) structures, with a shared spin–orbit shift and, unless the value is vertical, zero-point energy. A member may never have been made. Each ion has the lowest form that any start reached. Other isomers weren't searched for, and may lie lower. Thresholds of attachment aren't checked against measurements."], "members": [{"member": "e⁻ + GaCpMe2 → GaMe2 + Cp⁻ (X = Cp)", "ωB97M-V": 1.13, "PBE0-D3(BJ)": 1.16, "r²SCAN-D4": 1.14, "B2GP-PLYP-D3(BJ)": 1.22, "CCSD(T)": 1.23}, {"member": "e⁻ + Ga(MeCp)Me2 → GaMe2 + MeCp⁻ (X = MeCp, methylcyclopentadienyl)", "ωB97M-V": 1.26, "PBE0-D3(BJ)": 1.29, "r²SCAN-D4": 1.25, "B2GP-PLYP-D3(BJ)": 1.35}, {"member": "e⁻ + Ga(EtCp)Me2 → GaMe2 + EtCp⁻ (X = EtCp, ethylcyclopentadienyl)", "ωB97M-V": 1.22, "PBE0-D3(BJ)": 1.24, "r²SCAN-D4": 1.2, "B2GP-PLYP-D3(BJ)": 1.31}, {"member": "e⁻ + Ga(C5Me5)Me2 → GaMe2 + C5Me5⁻ (X = C5Me5, pentamethylcyclopentadienyl)", "ωB97M-V": 1.41, "PBE0-D3(BJ)": 1.4, "r²SCAN-D4": 1.35, "B2GP-PLYP-D3(BJ)": 1.56}, {"member": "e⁻ + Ga(allyl)Me2 → GaMe2 + allyl⁻ (X = allyl, allyl)", "ωB97M-V": 2.07, "PBE0-D3(BJ)": 2.04, "r²SCAN-D4": 1.96, "B2GP-PLYP-D3(BJ)": 2.12, "CCSD(T)": 2.18}, {"member": "e⁻ + GaHMe2 → GaMe2 + H⁻ (X = H)", "ωB97M-V": 2.66, "PBE0-D3(BJ)": 2.7, "r²SCAN-D4": 2.64, "B2GP-PLYP-D3(BJ)": 2.84, "CCSD(T)": 2.74}, {"member": "e⁻ + GaMe3 → GaMe2 + CH3⁻ (X = Me)", "ωB97M-V": 3.18, "PBE0-D3(BJ)": 3.2, "r²SCAN-D4": 3.11, "B2GP-PLYP-D3(BJ)": 3.22, "CCSD(T)": 3.21}, {"member": "e⁻ + GaMe2Et → GaMe2 + C2H5⁻ (X = Et)", "ωB97M-V": 3.25, "PBE0-D3(BJ)": 3.27, "r²SCAN-D4": 3.18, "B2GP-PLYP-D3(BJ)": 3.31, "CCSD(T)": 3.3}, {"member": "e⁻ + GaMe2(nPr) → GaMe2 + nPr⁻ (X = nPr, propyl)", "ωB97M-V": 3.12, "PBE0-D3(BJ)": 3.11, "r²SCAN-D4": 3.0, "B2GP-PLYP-D3(BJ)": 3.17, "CCSD(T)": 3.16}, {"member": "e⁻ + GaMe2(iPr) → GaMe2 + iPr⁻ (X = iPr, isopropyl)", "ωB97M-V": 3.1, "PBE0-D3(BJ)": 3.07, "r²SCAN-D4": 2.95, "B2GP-PLYP-D3(BJ)": 3.15, "CCSD(T)": 3.15}, {"member": "e⁻ + GaMe2(nBu) → GaMe2 + nBu⁻ (X = nBu, butyl)", "ωB97M-V": 3.1, "PBE0-D3(BJ)": 3.1, "r²SCAN-D4": 3.0, "B2GP-PLYP-D3(BJ)": 3.16, "CCSD(T)": 3.13}, {"member": "e⁻ + GaMe2(iBu) → GaMe2 + iBu⁻ (X = iBu, isobutyl)", "ωB97M-V": 3.04, "PBE0-D3(BJ)": 3.04, "r²SCAN-D4": 2.92, "B2GP-PLYP-D3(BJ)": 3.1, "CCSD(T)": 3.08}, {"member": "e⁻ + GaMe2(tBu) → GaMe2 + tBu⁻ (X = tBu, tert-butyl)", "ωB97M-V": 2.86, "PBE0-D3(BJ)": 2.79, "r²SCAN-D4": 2.65, "B2GP-PLYP-D3(BJ)": 2.89, "CCSD(T)": 2.87}, {"member": "e⁻ + GaMe2(CH2tBu) → GaMe2 + CH2tBu⁻ (X = CH2tBu, neopentyl)", "ωB97M-V": 3.01, "PBE0-D3(BJ)": 3.03, "r²SCAN-D4": 2.9, "B2GP-PLYP-D3(BJ)": 3.07}, {"member": "e⁻ + GaMe2(CH2SiMe3) → GaMe2 + CH2SiMe3⁻ (X = CH2SiMe3, trimethylsilylmethyl)", "ωB97M-V": 2.43, "PBE0-D3(BJ)": 2.48, "r²SCAN-D4": 2.38, "B2GP-PLYP-D3(BJ)": 2.53}, {"member": "e⁻ + GaMe2(CH2Ph) → GaMe2 + CH2Ph⁻ (X = CH2Ph, benzyl)", "ωB97M-V": 1.87, "PBE0-D3(BJ)": 1.81, "r²SCAN-D4": 1.7, "B2GP-PLYP-D3(BJ)": 1.93}, {"member": "e⁻ + GaMe2(CF3) → GaMe2 + CF3⁻ (X = CF3, trifluoromethyl)", "ωB97M-V": 1.52, "PBE0-D3(BJ)": 1.62, "r²SCAN-D4": 1.55, "B2GP-PLYP-D3(BJ)": 1.6, "CCSD(T)": 1.6}, {"member": "e⁻ + GaMe2(vinyl) → GaMe2 + C2H3⁻ (X = vinyl, vinyl)", "ωB97M-V": 2.91, "PBE0-D3(BJ)": 2.97, "r²SCAN-D4": 2.89, "B2GP-PLYP-D3(BJ)": 3.03, "CCSD(T)": 3.01}, {"member": "e⁻ + GaMe2Ph → GaMe2 + Ph⁻ (X = Ph)", "ωB97M-V": 2.62, "PBE0-D3(BJ)": 2.69, "r²SCAN-D4": 2.61, "B2GP-PLYP-D3(BJ)": 2.76, "CCSD(T)": 2.73}, {"member": "e⁻ + GaMe2(SiH3) → GaMe2 + SiH3⁻ (X = SiH3, silyl)", "ωB97M-V": 1.52, "PBE0-D3(BJ)": 1.57, "r²SCAN-D4": 1.51, "B2GP-PLYP-D3(BJ)": 1.7, "CCSD(T)": 1.6}, {"member": "e⁻ + GaMe2(SiMe3) → GaMe2 + SiMe3⁻ (X = SiMe3, trimethylsilyl)", "ωB97M-V": 2.05, "PBE0-D3(BJ)": 2.13, "r²SCAN-D4": 2.06, "B2GP-PLYP-D3(BJ)": 2.18, "CCSD(T)": 2.09}, {"member": "e⁻ + GaMe2(SiCl3) → GaMe2 + SiCl3⁻ (X = SiCl3, trichlorosilyl)", "ωB97M-V": 0.12, "PBE0-D3(BJ)": 0.24, "r²SCAN-D4": 0.22, "B2GP-PLYP-D3(BJ)": 0.3, "CCSD(T)": 0.26}, {"member": "e⁻ + GaMe2(GeH3) → GaMe2 + GeH3⁻ (X = GeH3, germyl)", "ωB97M-V": 1.22, "PBE0-D3(BJ)": 1.27, "r²SCAN-D4": 1.19, "B2GP-PLYP-D3(BJ)": 1.42, "CCSD(T)": 1.33}, {"member": "e⁻ + GaMe2F → GaMe2 + F⁻ (X = F)", "ωB97M-V": 2.48, "PBE0-D3(BJ)": 2.44, "r²SCAN-D4": 2.49, "B2GP-PLYP-D3(BJ)": 2.48, "CCSD(T)": 2.56}, {"member": "e⁻ + GaMe2Cl → GaMe2 + Cl⁻ (X = Cl)", "ωB97M-V": 1.13, "PBE0-D3(BJ)": 1.14, "r²SCAN-D4": 1.12, "B2GP-PLYP-D3(BJ)": 1.19, "CCSD(T)": 1.21}, {"member": "e⁻ + GaMe2Br → GaMe2 + Br⁻ (X = Br)", "ωB97M-V": 0.82, "PBE0-D3(BJ)": 0.84, "r²SCAN-D4": 0.8, "B2GP-PLYP-D3(BJ)": 0.9, "CCSD(T)": 0.88}, {"member": "e⁻ + GaMe2I → GaMe2 + I⁻ (X = I)", "ωB97M-V": 0.43, "PBE0-D3(BJ)": 0.47, "r²SCAN-D4": 0.41, "B2GP-PLYP-D3(BJ)": 0.56, "CCSD(T)": 0.48}, {"member": "e⁻ + GaMe2(NCO) → GaMe2 + NCO⁻ (X = NCO, isocyanato)", "ωB97M-V": 1.18, "PBE0-D3(BJ)": 1.21, "r²SCAN-D4": 1.2, "B2GP-PLYP-D3(BJ)": 1.24, "CCSD(T)": 1.2}, {"member": "e⁻ + GaMe2(NH2) → GaMe2 + NH2⁻ (X = NH2, amido)", "ωB97M-V": 3.31, "PBE0-D3(BJ)": 3.31, "r²SCAN-D4": 3.25, "B2GP-PLYP-D3(BJ)": 3.34, "CCSD(T)": 3.34}, {"member": "e⁻ + GaMe2(NHMe) → GaMe2 + NHMe⁻ (X = NHMe, methylamido)", "ωB97M-V": 3.27, "PBE0-D3(BJ)": 3.25, "r²SCAN-D4": 3.19, "B2GP-PLYP-D3(BJ)": 3.34, "CCSD(T)": 3.36}, {"member": "e⁻ + GaMe2(NHtBu) → GaMe2 + NHtBu⁻ (X = NHtBu, tert-butylamido)", "ωB97M-V": 2.96, "PBE0-D3(BJ)": 2.94, "r²SCAN-D4": 2.84, "B2GP-PLYP-D3(BJ)": 3.03}, {"member": "e⁻ + GaMe2(NMe2) → GaMe2 + NMe2⁻ (X = NMe2, dimethylamido)", "ωB97M-V": 2.93, "PBE0-D3(BJ)": 2.87, "r²SCAN-D4": 2.78, "B2GP-PLYP-D3(BJ)": 3.02, "CCSD(T)": 3.06}, {"member": "e⁻ + GaMe2(NEtMe) → GaMe2 + NEtMe⁻ (X = NEtMe, ethylmethylamido)", "ωB97M-V": 2.8, "PBE0-D3(BJ)": 2.74, "r²SCAN-D4": 2.65, "B2GP-PLYP-D3(BJ)": 2.89, "CCSD(T)": 2.93}, {"member": "e⁻ + GaMe2(NEt2) → GaMe2 + NEt2⁻ (X = NEt2, diethylamido)", "ωB97M-V": 2.7, "PBE0-D3(BJ)": 2.64, "r²SCAN-D4": 2.53, "B2GP-PLYP-D3(BJ)": 2.8}, {"member": "e⁻ + GaMe2(NiPr2) → GaMe2 + NiPr2⁻ (X = NiPr2, diisopropylamido)", "ωB97M-V": 2.61, "PBE0-D3(BJ)": 2.56, "r²SCAN-D4": 2.43, "B2GP-PLYP-D3(BJ)": 2.7}, {"member": "e⁻ + GaMe2(NC4H8) → GaMe2 + NC4H8⁻ (X = NC4H8, pyrrolidino)", "ωB97M-V": 2.85, "PBE0-D3(BJ)": 2.79, "r²SCAN-D4": 2.66, "B2GP-PLYP-D3(BJ)": 2.92, "CCSD(T)": 2.92}, {"member": "e⁻ + GaMe2(NSi2H6) → GaMe2 + NSi2H6⁻ (X = NSi2H6, disilylamido)", "ωB97M-V": 1.31, "PBE0-D3(BJ)": 1.3, "r²SCAN-D4": 1.2, "B2GP-PLYP-D3(BJ)": 1.48, "CCSD(T)": 1.43}, {"member": "e⁻ + GaMe2(hmds) → GaMe2 + hmds⁻ (X = hmds, bis(trimethylsilyl)amido)", "ωB97M-V": 1.54, "PBE0-D3(BJ)": 1.57, "r²SCAN-D4": 1.45, "B2GP-PLYP-D3(BJ)": 1.68}, {"member": "e⁻ + GaMe2(OH) → GaMe2 + OH⁻ (X = OH, hydroxo)", "ωB97M-V": 2.94, "PBE0-D3(BJ)": 2.93, "r²SCAN-D4": 2.92, "B2GP-PLYP-D3(BJ)": 2.95, "CCSD(T)": 2.99}, {"member": "e⁻ + GaMe2(OMe) → GaMe2 + OCH3⁻ (X = OMe, methoxo)", "ωB97M-V": 2.56, "PBE0-D3(BJ)": 2.48, "r²SCAN-D4": 2.46, "B2GP-PLYP-D3(BJ)": 2.62, "CCSD(T)": 2.68}, {"member": "e⁻ + GaMe2(OEt) → GaMe2 + OEt⁻ (X = OEt, ethoxo)", "ωB97M-V": 2.46, "PBE0-D3(BJ)": 2.38, "r²SCAN-D4": 2.34, "B2GP-PLYP-D3(BJ)": 2.52, "CCSD(T)": 2.57}, {"member": "e⁻ + GaMe2(OiPr) → GaMe2 + OiPr⁻ (X = OiPr, isopropoxo)", "ωB97M-V": 2.39, "PBE0-D3(BJ)": 2.32, "r²SCAN-D4": 2.27, "B2GP-PLYP-D3(BJ)": 2.45, "CCSD(T)": 2.49}, {"member": "e⁻ + GaMe2(OtBu) → GaMe2 + OtBu⁻ (X = OtBu, tert-butoxo)", "ωB97M-V": 2.33, "PBE0-D3(BJ)": 2.27, "r²SCAN-D4": 2.21, "B2GP-PLYP-D3(BJ)": 2.41}, {"member": "e⁻ + GaMe2(OCH2CF3) → GaMe2 + OCH2CF3⁻ (X = OCH2CF3, 2,2,2-trifluoroethoxo)", "ωB97M-V": 1.83, "PBE0-D3(BJ)": 1.77, "r²SCAN-D4": 1.74, "B2GP-PLYP-D3(BJ)": 1.9}, {"member": "e⁻ + GaMe2(OPh) → GaMe2 + OPh⁻ (X = OPh, phenoxo)", "ωB97M-V": 1.26, "PBE0-D3(BJ)": 1.18, "r²SCAN-D4": 1.15, "B2GP-PLYP-D3(BJ)": 1.33}, {"member": "e⁻ + GaMe2(OSiH3) → GaMe2 + SiH3O⁻ (X = OSiH3, siloxo)", "ωB97M-V": 1.71, "PBE0-D3(BJ)": 1.67, "r²SCAN-D4": 1.63, "B2GP-PLYP-D3(BJ)": 1.82, "CCSD(T)": 1.81}, {"member": "e⁻ + GaMe2(OSiMe3) → GaMe2 + OSiMe3⁻ (X = OSiMe3, trimethylsiloxo)", "ωB97M-V": 1.94, "PBE0-D3(BJ)": 1.93, "r²SCAN-D4": 1.87, "B2GP-PLYP-D3(BJ)": 2.02}, {"member": "e⁻ + GaMe2(SH) → GaMe2 + SH⁻ (X = SH, sulfanyl)", "ωB97M-V": 1.54, "PBE0-D3(BJ)": 1.58, "r²SCAN-D4": 1.54, "B2GP-PLYP-D3(BJ)": 1.63, "CCSD(T)": 1.6}, {"member": "e⁻ + GaMe2(SMe) → GaMe2 + SMe⁻ (X = SMe, methanethiolato)", "ωB97M-V": 1.76, "PBE0-D3(BJ)": 1.82, "r²SCAN-D4": 1.78, "B2GP-PLYP-D3(BJ)": 1.86, "CCSD(T)": 1.85}, {"member": "e⁻ + GaMe2(StBu) → GaMe2 + StBu⁻ (X = StBu, tert-butanethiolato)", "ωB97M-V": 1.56, "PBE0-D3(BJ)": 1.63, "r²SCAN-D4": 1.56, "B2GP-PLYP-D3(BJ)": 1.68}, {"member": "e⁻ + GaMe2(O2CH) → GaMe2 + O2CH⁻ (X = O2CH, formato)", "ωB97M-V": 1.62, "PBE0-D3(BJ)": 1.54, "r²SCAN-D4": 1.57, "B2GP-PLYP-D3(BJ)": 1.64, "CCSD(T)": 1.72}, {"member": "e⁻ + GaMe2(OAc) → GaMe2 + OAc⁻ (X = OAc, acetato)", "ωB97M-V": 1.84, "PBE0-D3(BJ)": 1.77, "r²SCAN-D4": 1.81, "B2GP-PLYP-D3(BJ)": 1.87, "CCSD(T)": 1.93}, {"member": "e⁻ + GaMe2(acac) → GaMe2 + acac⁻ (X = acac, acetylacetonato)", "ωB97M-V": 1.95, "PBE0-D3(BJ)": 1.89, "r²SCAN-D4": 1.9, "B2GP-PLYP-D3(BJ)": 2.05}, {"member": "e⁻ + GaMe2(hfac) → GaMe2 + hfac⁻ (X = hfac, hexafluoroacetylacetonato)", "ωB97M-V": 0.88, "PBE0-D3(BJ)": 0.82, "r²SCAN-D4": 0.83, "B2GP-PLYP-D3(BJ)": 0.97}, {"member": "e⁻ + GaMe2(Me-amd) → GaMe2 + Me-amd⁻ (X = Me-amd, N,N'-dimethylacetamidinato)", "ωB97M-V": 2.46, "PBE0-D3(BJ)": 2.47, "r²SCAN-D4": 2.39, "B2GP-PLYP-D3(BJ)": 2.58}, {"member": "e⁻ + GaMe2(iPr-amd) → GaMe2 + iPr-amd⁻ (X = iPr-amd, N,N'-diisopropylacetamidinato)", "ωB97M-V": 2.38, "PBE0-D3(BJ)": 2.39, "r²SCAN-D4": 2.3, "B2GP-PLYP-D3(BJ)": 2.51}, {"member": "e⁻ + GaMe2(dmae) → GaMe2 + dmae⁻ (X = dmae, 2-dimethylaminoethoxo)", "ωB97M-V": 2.98, "PBE0-D3(BJ)": 2.87, "r²SCAN-D4": 2.83, "B2GP-PLYP-D3(BJ)": 3.1}, {"member": "e⁻ + GaMe2(dmp) → GaMe2 + dmp⁻ (X = dmp, 3-dimethylaminopropyl)", "ωB97M-V": 3.8, "PBE0-D3(BJ)": 3.79, "r²SCAN-D4": 3.7, "B2GP-PLYP-D3(BJ)": 3.95}], "agreement": {"margin": 0.05, "all methods": {"on_each_member's_sign": {"agree": 58, "disagree": 0}, "on_each_pair's_order": {"agree": 1531, "disagree": 17, "too_close_to_tell": 105}}, "PBE0-D3(BJ) against ωB97M-V": {"on_each_member's_sign": {"agree": 58, "disagree": 0}, "on_each_pair's_order": {"agree": 1559, "disagree": 3, "too_close_to_tell": 91}, "mean_difference": -0.00672, "mean_absolute_difference_as_percent_of_the_mean_size": 2.0, "mean_absolute_difference_in_changes_between_members_as_percent_of_their_mean_size": 6.3}, "r²SCAN-D4 against ωB97M-V": {"on_each_member's_sign": {"agree": 58, "disagree": 0}, "on_each_pair's_order": {"agree": 1552, "disagree": 4, "too_close_to_tell": 97}, "mean_difference": -0.0693, "mean_absolute_difference_as_percent_of_the_mean_size": 3.5, "mean_absolute_difference_in_changes_between_members_as_percent_of_their_mean_size": 7.7}, "B2GP-PLYP-D3(BJ) against ωB97M-V": {"on_each_member's_sign": {"agree": 58, "disagree": 0}, "on_each_pair's_order": {"agree": 1563, "disagree": 1, "too_close_to_tell": 89}, "mean_difference": 0.0891, "mean_absolute_difference_as_percent_of_the_mean_size": 4.1, "mean_absolute_difference_in_changes_between_members_as_percent_of_their_mean_size": 5.3}, "CCSD(T) against ωB97M-V": {"on_each_member's_sign": {"agree": 37, "disagree": 0}, "on_each_pair's_order": {"agree": 638, "disagree": 1, "too_close_to_tell": 27}, "mean_difference": 0.0778, "mean_absolute_difference_as_percent_of_the_mean_size": 3.6, "mean_absolute_difference_in_changes_between_members_as_percent_of_their_mean_size": 4.0}}}, {"quantity": "the threshold at 0 K of dissociative ionisation, in eV", "methods_and_checks": ["A threshold is the least energy that an electron has to bring for the parts at rest, with no barrier or resonance calculated, and a negative one means that the step gives out energy. Single points in PySCF, in a triple-zeta basis with diffuse functions (quadruple zeta for CCSD(T)), on ωB97X-D3(BJ) structures, with a shared spin–orbit shift and, unless the value is vertical, zero-point energy. A member may never have been made. Each ion has the lowest form that any start reached. Other isomers weren't searched for, and may lie lower. The check that follows covers only the members that are marked as within it. On 16 measured thresholds of dissociative ionisation (of halomethanes, three hydrides and three carbonyls), ωB97M-V is off by a mean of 0.25 eV (2.1%), which passes the limit of 3% that was set beforehand, as do its trends."], "members": [{"member": "e⁻ + GaCpMe2 → GaMe2⁺ + Cp + 2 e⁻ (X = Cp)", "ωB97M-V": 8.8, "PBE0-D3(BJ)": 8.8, "r²SCAN-D4": 8.83, "B2GP-PLYP-D3(BJ)": 8.93, "CCSD(T)": 9.0}, {"member": "e⁻ + Ga(MeCp)Me2 → GaMe2⁺ + MeCp + 2 e⁻ (X = MeCp, methylcyclopentadienyl)", "ωB97M-V": 8.74, "PBE0-D3(BJ)": 8.74, "r²SCAN-D4": 8.76, "B2GP-PLYP-D3(BJ)": 8.88}, {"member": "e⁻ + Ga(EtCp)Me2 → GaMe2⁺ + EtCp + 2 e⁻ (X = EtCp, ethylcyclopentadienyl)", "ωB97M-V": 8.77, "PBE0-D3(BJ)": 8.76, "r²SCAN-D4": 8.77, "B2GP-PLYP-D3(BJ)": 8.91}, {"member": "e⁻ + Ga(C5Me5)Me2 → GaMe2⁺ + C5Me5 + 2 e⁻ (X = C5Me5, pentamethylcyclopentadienyl)", "ωB97M-V": 8.56, "PBE0-D3(BJ)": 8.5, "r²SCAN-D4": 8.51, "B2GP-PLYP-D3(BJ)": 8.74}, {"member": "e⁻ + Ga(allyl)Me2 → GaMe2⁺ + allyl + 2 e⁻ (X = allyl, allyl)", "ωB97M-V": 8.44, "PBE0-D3(BJ)": 8.35, "r²SCAN-D4": 8.31, "B2GP-PLYP-D3(BJ)": 8.46, "CCSD(T)": 8.61}, {"member": "e⁻ + GaHMe2 → GaMe2⁺ + H + 2 e⁻ (X = H)", "ωB97M-V": 9.3, "PBE0-D3(BJ)": 9.19, "r²SCAN-D4": 9.32, "B2GP-PLYP-D3(BJ)": 9.22, "CCSD(T)": 9.41}, {"member": "e⁻ + GaMe3 → GaMe2⁺ + CH3 + 2 e⁻ (X = Me)", "ωB97M-V": 9.12, "PBE0-D3(BJ)": 9.04, "r²SCAN-D4": 8.98, "B2GP-PLYP-D3(BJ)": 9.05, "CCSD(T)": 9.22}, {"member": "e⁻ + GaMe2Et → GaMe2⁺ + C2H5 + 2 e⁻ (X = Et)", "ωB97M-V": 8.89, "PBE0-D3(BJ)": 8.79, "r²SCAN-D4": 8.74, "B2GP-PLYP-D3(BJ)": 8.85, "CCSD(T)": 9.03}, {"member": "e⁻ + GaMe2(nPr) → GaMe2⁺ + nPr + 2 e⁻ (X = nPr, propyl)", "ωB97M-V": 8.94, "PBE0-D3(BJ)": 8.84, "r²SCAN-D4": 8.79, "B2GP-PLYP-D3(BJ)": 8.9, "CCSD(T)": 9.09}, {"member": "e⁻ + GaMe2(iPr) → GaMe2⁺ + iPr + 2 e⁻ (X = iPr, isopropyl)", "ωB97M-V": 8.69, "PBE0-D3(BJ)": 8.58, "r²SCAN-D4": 8.53, "B2GP-PLYP-D3(BJ)": 8.68, "CCSD(T)": 8.87}, {"member": "e⁻ + GaMe2(nBu) → GaMe2⁺ + nBu + 2 e⁻ (X = nBu, butyl)", "ωB97M-V": 8.96, "PBE0-D3(BJ)": 8.85, "r²SCAN-D4": 8.81, "B2GP-PLYP-D3(BJ)": 8.92, "CCSD(T)": 9.1}, {"member": "e⁻ + GaMe2(iBu) → GaMe2⁺ + iBu + 2 e⁻ (X = iBu, isobutyl)", "ωB97M-V": 8.99, "PBE0-D3(BJ)": 8.88, "r²SCAN-D4": 8.84, "B2GP-PLYP-D3(BJ)": 8.96, "CCSD(T)": 9.13}, {"member": "e⁻ + GaMe2(tBu) → GaMe2⁺ + tBu + 2 e⁻ (X = tBu, tert-butyl)", "ωB97M-V": 8.61, "PBE0-D3(BJ)": 8.46, "r²SCAN-D4": 8.42, "B2GP-PLYP-D3(BJ)": 8.62, "CCSD(T)": 8.81}, {"member": "e⁻ + GaMe2(CH2tBu) → GaMe2⁺ + CH2tBu + 2 e⁻ (X = CH2tBu, neopentyl)", "ωB97M-V": 9.01, "PBE0-D3(BJ)": 8.9, "r²SCAN-D4": 8.85, "B2GP-PLYP-D3(BJ)": 8.98}, {"member": "e⁻ + GaMe2(CH2SiMe3) → GaMe2⁺ + CH2SiMe3 + 2 e⁻ (X = CH2SiMe3, trimethylsilylmethyl)", "ωB97M-V": 9.19, "PBE0-D3(BJ)": 9.11, "r²SCAN-D4": 9.07, "B2GP-PLYP-D3(BJ)": 9.19}, {"member": "e⁻ + GaMe2(CH2Ph) → GaMe2⁺ + CH2Ph + 2 e⁻ (X = CH2Ph, benzyl)", "note": "In the reference determinant of B2GP-PLYP-D3(BJ), CH2Ph is a mixture of spins (⟨S²⟩ is 0.95, against 0.75 for a pure doublet), which makes B2GP-PLYP-D3(BJ) less sure.", "ωB97M-V": 8.62, "PBE0-D3(BJ)": 8.54, "r²SCAN-D4": 8.49, "B2GP-PLYP-D3(BJ)": 8.78}, {"member": "e⁻ + GaMe2(CF3) → GaMe2⁺ + CF3 + 2 e⁻ (X = CF3, trifluoromethyl)", "ωB97M-V": 9.24, "PBE0-D3(BJ)": 9.02, "r²SCAN-D4": 9.05, "B2GP-PLYP-D3(BJ)": 9.13, "CCSD(T)": 9.32}, {"member": "e⁻ + GaMe2(vinyl) → GaMe2⁺ + C2H3 + 2 e⁻ (X = vinyl, vinyl)", "ωB97M-V": 9.5, "PBE0-D3(BJ)": 9.4, "r²SCAN-D4": 9.35, "B2GP-PLYP-D3(BJ)": 9.51, "CCSD(T)": 9.63}, {"member": "e⁻ + GaMe2Ph → GaMe2⁺ + Ph + 2 e⁻ (X = Ph)", "ωB97M-V": 9.63, "PBE0-D3(BJ)": 9.52, "r²SCAN-D4": 9.46, "B2GP-PLYP-D3(BJ)": 9.69, "CCSD(T)": 9.8}, {"member": "e⁻ + GaMe2(SiH3) → GaMe2⁺ + SiH3 + 2 e⁻ (X = SiH3, silyl)", "ωB97M-V": 8.85, "PBE0-D3(BJ)": 8.79, "r²SCAN-D4": 8.78, "B2GP-PLYP-D3(BJ)": 8.81, "CCSD(T)": 8.93}, {"member": "e⁻ + GaMe2(SiMe3) → GaMe2⁺ + SiMe3 + 2 e⁻ (X = SiMe3, trimethylsilyl)", "ωB97M-V": 8.86, "PBE0-D3(BJ)": 8.75, "r²SCAN-D4": 8.75, "B2GP-PLYP-D3(BJ)": 8.82, "CCSD(T)": 8.95}, {"member": "e⁻ + GaMe2(SiCl3) → GaMe2⁺ + SiCl3 + 2 e⁻ (X = SiCl3, trichlorosilyl)", "ωB97M-V": 9.03, "PBE0-D3(BJ)": 8.95, "r²SCAN-D4": 8.91, "B2GP-PLYP-D3(BJ)": 9.02, "CCSD(T)": 9.13}, {"member": "e⁻ + GaMe2(GeH3) → GaMe2⁺ + GeH3 + 2 e⁻ (X = GeH3, germyl)", "ωB97M-V": 8.73, "PBE0-D3(BJ)": 8.76, "r²SCAN-D4": 8.77, "B2GP-PLYP-D3(BJ)": 8.81, "CCSD(T)": 8.89}, {"member": "e⁻ + GaMe2F → GaMe2⁺ + F + 2 e⁻ (X = F)", "ωB97M-V": 11.7, "PBE0-D3(BJ)": 11.57, "r²SCAN-D4": 11.78, "B2GP-PLYP-D3(BJ)": 11.71, "CCSD(T)": 11.85}, {"member": "e⁻ + GaMe2Cl → GaMe2⁺ + Cl + 2 e⁻ (X = Cl)", "ωB97M-V": 10.6, "PBE0-D3(BJ)": 10.57, "r²SCAN-D4": 10.69, "B2GP-PLYP-D3(BJ)": 10.57, "CCSD(T)": 10.69}, {"member": "e⁻ + GaMe2Br → GaMe2⁺ + Br + 2 e⁻ (X = Br)", "ωB97M-V": 9.94, "PBE0-D3(BJ)": 10.01, "r²SCAN-D4": 10.13, "B2GP-PLYP-D3(BJ)": 10.01, "CCSD(T)": 10.09}, {"member": "e⁻ + GaMe2I → GaMe2⁺ + I + 2 e⁻ (X = I)", "ωB97M-V": 9.24, "PBE0-D3(BJ)": 9.35, "r²SCAN-D4": 9.42, "B2GP-PLYP-D3(BJ)": 9.35, "CCSD(T)": 9.37}, {"member": "e⁻ + GaMe2(NCO) → GaMe2⁺ + NCO + 2 e⁻ (X = NCO, isocyanato)", "ωB97M-V": 10.55, "PBE0-D3(BJ)": 10.53, "r²SCAN-D4": 10.55, "B2GP-PLYP-D3(BJ)": 10.71, "CCSD(T)": 10.74}, {"member": "e⁻ + GaMe2(NH2) → GaMe2⁺ + NH2 + 2 e⁻ (X = NH2, amido)", "ωB97M-V": 9.86, "PBE0-D3(BJ)": 9.76, "r²SCAN-D4": 9.78, "B2GP-PLYP-D3(BJ)": 9.86, "CCSD(T)": 10.02}, {"member": "e⁻ + GaMe2(NHMe) → GaMe2⁺ + NHMe + 2 e⁻ (X = NHMe, methylamido)", "ωB97M-V": 9.54, "PBE0-D3(BJ)": 9.43, "r²SCAN-D4": 9.45, "B2GP-PLYP-D3(BJ)": 9.58, "CCSD(T)": 9.75}, {"member": "e⁻ + GaMe2(NHtBu) → GaMe2⁺ + NHtBu + 2 e⁻ (X = NHtBu, tert-butylamido)", "ωB97M-V": 9.58, "PBE0-D3(BJ)": 9.46, "r²SCAN-D4": 9.48, "B2GP-PLYP-D3(BJ)": 9.63}, {"member": "e⁻ + GaMe2(NMe2) → GaMe2⁺ + NMe2 + 2 e⁻ (X = NMe2, dimethylamido)", "ωB97M-V": 9.28, "PBE0-D3(BJ)": 9.18, "r²SCAN-D4": 9.18, "B2GP-PLYP-D3(BJ)": 9.35, "CCSD(T)": 9.53}, {"member": "e⁻ + GaMe2(NEtMe) → GaMe2⁺ + NEtMe + 2 e⁻ (X = NEtMe, ethylmethylamido)", "ωB97M-V": 9.25, "PBE0-D3(BJ)": 9.14, "r²SCAN-D4": 9.15, "B2GP-PLYP-D3(BJ)": 9.33, "CCSD(T)": 9.51}, {"member": "e⁻ + GaMe2(NEt2) → GaMe2⁺ + NEt2 + 2 e⁻ (X = NEt2, diethylamido)", "ωB97M-V": 9.25, "PBE0-D3(BJ)": 9.13, "r²SCAN-D4": 9.14, "B2GP-PLYP-D3(BJ)": 9.34}, {"member": "e⁻ + GaMe2(NiPr2) → GaMe2⁺ + NiPr2 + 2 e⁻ (X = NiPr2, diisopropylamido)", "ωB97M-V": 9.23, "PBE0-D3(BJ)": 9.1, "r²SCAN-D4": 9.09, "B2GP-PLYP-D3(BJ)": 9.31}, {"member": "e⁻ + GaMe2(NC4H8) → GaMe2⁺ + NC4H8 + 2 e⁻ (X = NC4H8, pyrrolidino)", "ωB97M-V": 9.23, "PBE0-D3(BJ)": 9.11, "r²SCAN-D4": 9.12, "B2GP-PLYP-D3(BJ)": 9.32, "CCSD(T)": 9.49}, {"member": "e⁻ + GaMe2(NSi2H6) → GaMe2⁺ + NSi2H6 + 2 e⁻ (X = NSi2H6, disilylamido)", "ωB97M-V": 10.17, "PBE0-D3(BJ)": 10.07, "r²SCAN-D4": 10.05, "B2GP-PLYP-D3(BJ)": 10.3, "CCSD(T)": 10.42}, {"member": "e⁻ + GaMe2(hmds) → GaMe2⁺ + hmds + 2 e⁻ (X = hmds, bis(trimethylsilyl)amido)", "ωB97M-V": 10.03, "PBE0-D3(BJ)": 9.91, "r²SCAN-D4": 9.9, "B2GP-PLYP-D3(BJ)": 10.18}, {"member": "e⁻ + GaMe2(OH) → GaMe2⁺ + OH + 2 e⁻ (X = OH, hydroxo)", "ωB97M-V": 10.53, "PBE0-D3(BJ)": 10.42, "r²SCAN-D4": 10.54, "B2GP-PLYP-D3(BJ)": 10.56, "CCSD(T)": 10.72}, {"member": "e⁻ + GaMe2(OMe) → GaMe2⁺ + OCH3 + 2 e⁻ (X = OMe, methoxo)", "ωB97M-V": 9.91, "PBE0-D3(BJ)": 9.77, "r²SCAN-D4": 9.86, "B2GP-PLYP-D3(BJ)": 10.0, "CCSD(T)": 10.17}, {"member": "e⁻ + GaMe2(OEt) → GaMe2⁺ + OEt + 2 e⁻ (X = OEt, ethoxo)", "note": "OEt keeps 1 imaginary mode, of up to 64i cm⁻¹, which pushing the atoms that way didn't remove.", "ωB97M-V": 9.89, "PBE0-D3(BJ)": 9.75, "r²SCAN-D4": 9.84, "B2GP-PLYP-D3(BJ)": 10.0, "CCSD(T)": 10.18}, {"member": "e⁻ + GaMe2(OiPr) → GaMe2⁺ + OiPr + 2 e⁻ (X = OiPr, isopropoxo)", "ωB97M-V": 10.0, "PBE0-D3(BJ)": 9.85, "r²SCAN-D4": 9.94, "B2GP-PLYP-D3(BJ)": 10.1, "CCSD(T)": 10.27}, {"member": "e⁻ + GaMe2(OtBu) → GaMe2⁺ + OtBu + 2 e⁻ (X = OtBu, tert-butoxo)", "ωB97M-V": 9.99, "PBE0-D3(BJ)": 9.84, "r²SCAN-D4": 9.92, "B2GP-PLYP-D3(BJ)": 10.11}, {"member": "e⁻ + GaMe2(OCH2CF3) → GaMe2⁺ + OCH2CF3 + 2 e⁻ (X = OCH2CF3, 2,2,2-trifluoroethoxo)", "ωB97M-V": 10.17, "PBE0-D3(BJ)": 10.01, "r²SCAN-D4": 10.11, "B2GP-PLYP-D3(BJ)": 10.26}, {"member": "e⁻ + GaMe2(OPh) → GaMe2⁺ + OPh + 2 e⁻ (X = OPh, phenoxo)", "note": "In the reference determinant of B2GP-PLYP-D3(BJ), OPh is a mixture of spins (⟨S²⟩ is 0.97, against 0.75 for a pure doublet), which makes B2GP-PLYP-D3(BJ) less sure.", "ωB97M-V": 9.35, "PBE0-D3(BJ)": 9.24, "r²SCAN-D4": 9.31, "B2GP-PLYP-D3(BJ)": 9.6}, {"member": "e⁻ + GaMe2(OSiH3) → GaMe2⁺ + SiH3O + 2 e⁻ (X = OSiH3, siloxo)", "ωB97M-V": 10.76, "PBE0-D3(BJ)": 10.64, "r²SCAN-D4": 10.72, "B2GP-PLYP-D3(BJ)": 10.89, "CCSD(T)": 11.03}, {"member": "e⁻ + GaMe2(OSiMe3) → GaMe2⁺ + OSiMe3 + 2 e⁻ (X = OSiMe3, trimethylsiloxo)", "ωB97M-V": 10.72, "PBE0-D3(BJ)": 10.58, "r²SCAN-D4": 10.65, "B2GP-PLYP-D3(BJ)": 10.86}, {"member": "e⁻ + GaMe2(SH) → GaMe2⁺ + SH + 2 e⁻ (X = SH, sulfanyl)", "ωB97M-V": 9.69, "PBE0-D3(BJ)": 9.68, "r²SCAN-D4": 9.75, "B2GP-PLYP-D3(BJ)": 9.69, "CCSD(T)": 9.81}, {"member": "e⁻ + GaMe2(SMe) → GaMe2⁺ + SMe + 2 e⁻ (X = SMe, methanethiolato)", "ωB97M-V": 9.44, "PBE0-D3(BJ)": 9.42, "r²SCAN-D4": 9.49, "B2GP-PLYP-D3(BJ)": 9.46, "CCSD(T)": 9.61}, {"member": "e⁻ + GaMe2(StBu) → GaMe2⁺ + StBu + 2 e⁻ (X = StBu, tert-butanethiolato)", "ωB97M-V": 9.49, "PBE0-D3(BJ)": 9.46, "r²SCAN-D4": 9.52, "B2GP-PLYP-D3(BJ)": 9.52}, {"member": "e⁻ + GaMe2(O2CH) → GaMe2⁺ + O2CH + 2 e⁻ (X = O2CH, formato)", "ωB97M-V": 11.0, "PBE0-D3(BJ)": 10.78, "r²SCAN-D4": 10.78, "B2GP-PLYP-D3(BJ)": 11.13, "CCSD(T)": 11.24}, {"member": "e⁻ + GaMe2(OAc) → GaMe2⁺ + OAc + 2 e⁻ (X = OAc, acetato)", "ωB97M-V": 10.96, "PBE0-D3(BJ)": 10.7, "r²SCAN-D4": 10.68, "B2GP-PLYP-D3(BJ)": 10.91, "CCSD(T)": 11.13}, {"member": "e⁻ + GaMe2(acac) → GaMe2⁺ + acac + 2 e⁻ (X = acac, acetylacetonato)", "ωB97M-V": 10.55, "PBE0-D3(BJ)": 10.48, "r²SCAN-D4": 10.61, "B2GP-PLYP-D3(BJ)": 10.74}, {"member": "e⁻ + GaMe2(hfac) → GaMe2⁺ + hfac + 2 e⁻ (X = hfac, hexafluoroacetylacetonato)", "ωB97M-V": 10.77, "PBE0-D3(BJ)": 10.72, "r²SCAN-D4": 10.85, "B2GP-PLYP-D3(BJ)": 11.02}, {"member": "e⁻ + GaMe2(Me-amd) → GaMe2⁺ + Me-amd + 2 e⁻ (X = Me-amd, N,N'-dimethylacetamidinato)", "ωB97M-V": 10.03, "PBE0-D3(BJ)": 9.95, "r²SCAN-D4": 9.96, "B2GP-PLYP-D3(BJ)": 10.23}, {"member": "e⁻ + GaMe2(iPr-amd) → GaMe2⁺ + iPr-amd + 2 e⁻ (X = iPr-amd, N,N'-diisopropylacetamidinato)", "ωB97M-V": 10.16, "PBE0-D3(BJ)": 10.08, "r²SCAN-D4": 10.09, "B2GP-PLYP-D3(BJ)": 10.37}, {"member": "e⁻ + GaMe2(dmae) → GaMe2⁺ + dmae + 2 e⁻ (X = dmae, 2-dimethylaminoethoxo)", "ωB97M-V": 10.6, "PBE0-D3(BJ)": 10.35, "r²SCAN-D4": 10.33, "B2GP-PLYP-D3(BJ)": 10.8}, {"member": "e⁻ + GaMe2(dmp) → GaMe2⁺ + dmp + 2 e⁻ (X = dmp, 3-dimethylaminopropyl)", "ωB97M-V": 9.72, "PBE0-D3(BJ)": 9.58, "r²SCAN-D4": 9.58, "B2GP-PLYP-D3(BJ)": 9.76}], "agreement": {"margin": 0.05, "all methods": {"on_each_member's_sign": {"agree": 58, "disagree": 0}, "on_each_pair's_order": {"agree": 1489, "disagree": 43, "too_close_to_tell": 121}}, "PBE0-D3(BJ) against ωB97M-V": {"on_each_member's_sign": {"agree": 58, "disagree": 0}, "on_each_pair's_order": {"agree": 1535, "disagree": 6, "too_close_to_tell": 112}, "mean_difference": -0.095, "mean_absolute_difference_as_percent_of_the_mean_size": 1.1, "mean_absolute_difference_in_changes_between_members_as_percent_of_their_mean_size": 8.4}, "r²SCAN-D4 against ωB97M-V": {"on_each_member's_sign": {"agree": 58, "disagree": 0}, "on_each_pair's_order": {"agree": 1512, "disagree": 14, "too_close_to_tell": 127}, "mean_difference": -0.071, "mean_absolute_difference_as_percent_of_the_mean_size": 1.1, "mean_absolute_difference_in_changes_between_members_as_percent_of_their_mean_size": 12.9}, "B2GP-PLYP-D3(BJ) against ωB97M-V": {"on_each_member's_sign": {"agree": 58, "disagree": 0}, "on_each_pair's_order": {"agree": 1526, "disagree": 16, "too_close_to_tell": 111}, "mean_difference": 0.065, "mean_absolute_difference_as_percent_of_the_mean_size": 0.9, "mean_absolute_difference_in_changes_between_members_as_percent_of_their_mean_size": 11.8}, "CCSD(T) against ωB97M-V": {"on_each_member's_sign": {"agree": 37, "disagree": 0}, "on_each_pair's_order": {"agree": 624, "disagree": 1, "too_close_to_tell": 41}, "mean_difference": 0.174, "mean_absolute_difference_as_percent_of_the_mean_size": 1.8, "mean_absolute_difference_in_changes_between_members_as_percent_of_their_mean_size": 8.0}}}, {"quantity": "the threshold at 0 K of dissociative attachment, with the electron on what remains, in eV", "methods_and_checks": ["A threshold is the least energy that an electron has to bring for the parts at rest, with no barrier or resonance calculated, and a negative one means that the step gives out energy. Single points in PySCF, in a triple-zeta basis with diffuse functions (quadruple zeta for CCSD(T)), on ωB97X-D3(BJ) structures, with a shared spin–orbit shift and, unless the value is vertical, zero-point energy. A member may never have been made. Each ion has the lowest form that any start reached. Other isomers weren't searched for, and may lie lower. Thresholds of attachment aren't checked against measurements."], "members": [{"member": "e⁻ + GaCpMe2 → GaMe2⁻ + Cp (X = Cp)", "ωB97M-V": 1.94, "PBE0-D3(BJ)": 2.01, "r²SCAN-D4": 1.94, "B2GP-PLYP-D3(BJ)": 2.13, "CCSD(T)": 1.99}, {"member": "e⁻ + Ga(MeCp)Me2 → GaMe2⁻ + MeCp (X = MeCp, methylcyclopentadienyl)", "ωB97M-V": 1.88, "PBE0-D3(BJ)": 1.95, "r²SCAN-D4": 1.87, "B2GP-PLYP-D3(BJ)": 2.07}, {"member": "e⁻ + Ga(EtCp)Me2 → GaMe2⁻ + EtCp (X = EtCp, ethylcyclopentadienyl)", "ωB97M-V": 1.91, "PBE0-D3(BJ)": 1.97, "r²SCAN-D4": 1.88, "B2GP-PLYP-D3(BJ)": 2.11}, {"member": "e⁻ + Ga(C5Me5)Me2 → GaMe2⁻ + C5Me5 (X = C5Me5, pentamethylcyclopentadienyl)", "ωB97M-V": 1.7, "PBE0-D3(BJ)": 1.71, "r²SCAN-D4": 1.63, "B2GP-PLYP-D3(BJ)": 1.94}, {"member": "e⁻ + Ga(allyl)Me2 → GaMe2⁻ + allyl (X = allyl, allyl)", "ωB97M-V": 1.58, "PBE0-D3(BJ)": 1.55, "r²SCAN-D4": 1.42, "B2GP-PLYP-D3(BJ)": 1.66, "CCSD(T)": 1.6}, {"member": "e⁻ + GaHMe2 → GaMe2⁻ + H (X = H)", "ωB97M-V": 2.44, "PBE0-D3(BJ)": 2.4, "r²SCAN-D4": 2.43, "B2GP-PLYP-D3(BJ)": 2.42, "CCSD(T)": 2.41}, {"member": "e⁻ + GaMe3 → GaMe2⁻ + CH3 (X = Me)", "ωB97M-V": 2.25, "PBE0-D3(BJ)": 2.24, "r²SCAN-D4": 2.09, "B2GP-PLYP-D3(BJ)": 2.24, "CCSD(T)": 2.22}, {"member": "e⁻ + GaMe2Et → GaMe2⁻ + C2H5 (X = Et)", "ωB97M-V": 2.03, "PBE0-D3(BJ)": 2.0, "r²SCAN-D4": 1.85, "B2GP-PLYP-D3(BJ)": 2.04, "CCSD(T)": 2.03}, {"member": "e⁻ + GaMe2(nPr) → GaMe2⁻ + nPr (X = nPr, propyl)", "ωB97M-V": 2.07, "PBE0-D3(BJ)": 2.04, "r²SCAN-D4": 1.9, "B2GP-PLYP-D3(BJ)": 2.1, "CCSD(T)": 2.08}, {"member": "e⁻ + GaMe2(iPr) → GaMe2⁻ + iPr (X = iPr, isopropyl)", "ωB97M-V": 1.83, "PBE0-D3(BJ)": 1.78, "r²SCAN-D4": 1.64, "B2GP-PLYP-D3(BJ)": 1.87, "CCSD(T)": 1.87}, {"member": "e⁻ + GaMe2(nBu) → GaMe2⁻ + nBu (X = nBu, butyl)", "ωB97M-V": 2.09, "PBE0-D3(BJ)": 2.05, "r²SCAN-D4": 1.92, "B2GP-PLYP-D3(BJ)": 2.12, "CCSD(T)": 2.09}, {"member": "e⁻ + GaMe2(iBu) → GaMe2⁻ + iBu (X = iBu, isobutyl)", "ωB97M-V": 2.13, "PBE0-D3(BJ)": 2.09, "r²SCAN-D4": 1.95, "B2GP-PLYP-D3(BJ)": 2.15, "CCSD(T)": 2.13}, {"member": "e⁻ + GaMe2(tBu) → GaMe2⁻ + tBu (X = tBu, tert-butyl)", "ωB97M-V": 1.75, "PBE0-D3(BJ)": 1.66, "r²SCAN-D4": 1.54, "B2GP-PLYP-D3(BJ)": 1.81, "CCSD(T)": 1.81}, {"member": "e⁻ + GaMe2(CH2tBu) → GaMe2⁻ + CH2tBu (X = CH2tBu, neopentyl)", "ωB97M-V": 2.15, "PBE0-D3(BJ)": 2.1, "r²SCAN-D4": 1.96, "B2GP-PLYP-D3(BJ)": 2.17}, {"member": "e⁻ + GaMe2(CH2SiMe3) → GaMe2⁻ + CH2SiMe3 (X = CH2SiMe3, trimethylsilylmethyl)", "ωB97M-V": 2.33, "PBE0-D3(BJ)": 2.31, "r²SCAN-D4": 2.18, "B2GP-PLYP-D3(BJ)": 2.38}, {"member": "e⁻ + GaMe2(CH2Ph) → GaMe2⁻ + CH2Ph (X = CH2Ph, benzyl)", "note": "In the reference determinant of B2GP-PLYP-D3(BJ), CH2Ph is a mixture of spins (⟨S²⟩ is 0.95, against 0.75 for a pure doublet), which makes B2GP-PLYP-D3(BJ) less sure.", "ωB97M-V": 1.76, "PBE0-D3(BJ)": 1.74, "r²SCAN-D4": 1.6, "B2GP-PLYP-D3(BJ)": 1.97}, {"member": "e⁻ + GaMe2(CF3) → GaMe2⁻ + CF3 (X = CF3, trifluoromethyl)", "ωB97M-V": 2.38, "PBE0-D3(BJ)": 2.23, "r²SCAN-D4": 2.17, "B2GP-PLYP-D3(BJ)": 2.32, "CCSD(T)": 2.31}, {"member": "e⁻ + GaMe2(vinyl) → GaMe2⁻ + C2H3 (X = vinyl, vinyl)", "ωB97M-V": 2.64, "PBE0-D3(BJ)": 2.61, "r²SCAN-D4": 2.46, "B2GP-PLYP-D3(BJ)": 2.7, "CCSD(T)": 2.63}, {"member": "e⁻ + GaMe2Ph → GaMe2⁻ + Ph (X = Ph)", "ωB97M-V": 2.77, "PBE0-D3(BJ)": 2.72, "r²SCAN-D4": 2.57, "B2GP-PLYP-D3(BJ)": 2.89, "CCSD(T)": 2.8}, {"member": "e⁻ + GaMe2(SiH3) → GaMe2⁻ + SiH3 (X = SiH3, silyl)", "ωB97M-V": 1.99, "PBE0-D3(BJ)": 2.0, "r²SCAN-D4": 1.89, "B2GP-PLYP-D3(BJ)": 2.01, "CCSD(T)": 1.93}, {"member": "e⁻ + GaMe2(SiMe3) → GaMe2⁻ + SiMe3 (X = SiMe3, trimethylsilyl)", "ωB97M-V": 2.0, "PBE0-D3(BJ)": 1.96, "r²SCAN-D4": 1.86, "B2GP-PLYP-D3(BJ)": 2.02, "CCSD(T)": 1.95}, {"member": "e⁻ + GaMe2(SiCl3) → GaMe2⁻ + SiCl3 (X = SiCl3, trichlorosilyl)", "ωB97M-V": 2.16, "PBE0-D3(BJ)": 2.15, "r²SCAN-D4": 2.02, "B2GP-PLYP-D3(BJ)": 2.21, "CCSD(T)": 2.13}, {"member": "e⁻ + GaMe2(GeH3) → GaMe2⁻ + GeH3 (X = GeH3, germyl)", "ωB97M-V": 1.87, "PBE0-D3(BJ)": 1.96, "r²SCAN-D4": 1.89, "B2GP-PLYP-D3(BJ)": 2.01, "CCSD(T)": 1.89}, {"member": "e⁻ + GaMe2F → GaMe2⁻ + F (X = F)", "ωB97M-V": 4.83, "PBE0-D3(BJ)": 4.78, "r²SCAN-D4": 4.89, "B2GP-PLYP-D3(BJ)": 4.9, "CCSD(T)": 4.85}, {"member": "e⁻ + GaMe2Cl → GaMe2⁻ + Cl (X = Cl)", "ωB97M-V": 3.74, "PBE0-D3(BJ)": 3.78, "r²SCAN-D4": 3.8, "B2GP-PLYP-D3(BJ)": 3.77, "CCSD(T)": 3.68}, {"member": "e⁻ + GaMe2Br → GaMe2⁻ + Br (X = Br)", "ωB97M-V": 3.07, "PBE0-D3(BJ)": 3.22, "r²SCAN-D4": 3.24, "B2GP-PLYP-D3(BJ)": 3.2, "CCSD(T)": 3.09}, {"member": "e⁻ + GaMe2I → GaMe2⁻ + I (X = I)", "ωB97M-V": 2.38, "PBE0-D3(BJ)": 2.56, "r²SCAN-D4": 2.53, "B2GP-PLYP-D3(BJ)": 2.54, "CCSD(T)": 2.37}, {"member": "e⁻ + GaMe2(NCO) → GaMe2⁻ + NCO (X = NCO, isocyanato)", "ωB97M-V": 3.69, "PBE0-D3(BJ)": 3.74, "r²SCAN-D4": 3.66, "B2GP-PLYP-D3(BJ)": 3.9, "CCSD(T)": 3.73}, {"member": "e⁻ + GaMe2(NH2) → GaMe2⁻ + NH2 (X = NH2, amido)", "ωB97M-V": 3.0, "PBE0-D3(BJ)": 2.97, "r²SCAN-D4": 2.89, "B2GP-PLYP-D3(BJ)": 3.05, "CCSD(T)": 3.01}, {"member": "e⁻ + GaMe2(NHMe) → GaMe2⁻ + NHMe (X = NHMe, methylamido)", "ωB97M-V": 2.68, "PBE0-D3(BJ)": 2.64, "r²SCAN-D4": 2.56, "B2GP-PLYP-D3(BJ)": 2.77, "CCSD(T)": 2.74}, {"member": "e⁻ + GaMe2(NHtBu) → GaMe2⁻ + NHtBu (X = NHtBu, tert-butylamido)", "ωB97M-V": 2.72, "PBE0-D3(BJ)": 2.66, "r²SCAN-D4": 2.59, "B2GP-PLYP-D3(BJ)": 2.82}, {"member": "e⁻ + GaMe2(NMe2) → GaMe2⁻ + NMe2 (X = NMe2, dimethylamido)", "ωB97M-V": 2.42, "PBE0-D3(BJ)": 2.38, "r²SCAN-D4": 2.3, "B2GP-PLYP-D3(BJ)": 2.55, "CCSD(T)": 2.52}, {"member": "e⁻ + GaMe2(NEtMe) → GaMe2⁻ + NEtMe (X = NEtMe, ethylmethylamido)", "ωB97M-V": 2.39, "PBE0-D3(BJ)": 2.35, "r²SCAN-D4": 2.26, "B2GP-PLYP-D3(BJ)": 2.53, "CCSD(T)": 2.51}, {"member": "e⁻ + GaMe2(NEt2) → GaMe2⁻ + NEt2 (X = NEt2, diethylamido)", "ωB97M-V": 2.38, "PBE0-D3(BJ)": 2.34, "r²SCAN-D4": 2.25, "B2GP-PLYP-D3(BJ)": 2.53}, {"member": "e⁻ + GaMe2(NiPr2) → GaMe2⁻ + NiPr2 (X = NiPr2, diisopropylamido)", "ωB97M-V": 2.37, "PBE0-D3(BJ)": 2.3, "r²SCAN-D4": 2.2, "B2GP-PLYP-D3(BJ)": 2.5}, {"member": "e⁻ + GaMe2(NC4H8) → GaMe2⁻ + NC4H8 (X = NC4H8, pyrrolidino)", "ωB97M-V": 2.37, "PBE0-D3(BJ)": 2.32, "r²SCAN-D4": 2.23, "B2GP-PLYP-D3(BJ)": 2.52, "CCSD(T)": 2.49}, {"member": "e⁻ + GaMe2(NSi2H6) → GaMe2⁻ + NSi2H6 (X = NSi2H6, disilylamido)", "ωB97M-V": 3.31, "PBE0-D3(BJ)": 3.27, "r²SCAN-D4": 3.17, "B2GP-PLYP-D3(BJ)": 3.5, "CCSD(T)": 3.42}, {"member": "e⁻ + GaMe2(hmds) → GaMe2⁻ + hmds (X = hmds, bis(trimethylsilyl)amido)", "ωB97M-V": 3.17, "PBE0-D3(BJ)": 3.12, "r²SCAN-D4": 3.01, "B2GP-PLYP-D3(BJ)": 3.38}, {"member": "e⁻ + GaMe2(OH) → GaMe2⁻ + OH (X = OH, hydroxo)", "ωB97M-V": 3.67, "PBE0-D3(BJ)": 3.63, "r²SCAN-D4": 3.65, "B2GP-PLYP-D3(BJ)": 3.75, "CCSD(T)": 3.71}, {"member": "e⁻ + GaMe2(OMe) → GaMe2⁻ + OCH3 (X = OMe, methoxo)", "ωB97M-V": 3.04, "PBE0-D3(BJ)": 2.97, "r²SCAN-D4": 2.97, "B2GP-PLYP-D3(BJ)": 3.19, "CCSD(T)": 3.17}, {"member": "e⁻ + GaMe2(OEt) → GaMe2⁻ + OEt (X = OEt, ethoxo)", "note": "OEt keeps 1 imaginary mode, of up to 64i cm⁻¹, which pushing the atoms that way didn't remove.", "ωB97M-V": 3.03, "PBE0-D3(BJ)": 2.95, "r²SCAN-D4": 2.95, "B2GP-PLYP-D3(BJ)": 3.19, "CCSD(T)": 3.17}, {"member": "e⁻ + GaMe2(OiPr) → GaMe2⁻ + OiPr (X = OiPr, isopropoxo)", "ωB97M-V": 3.13, "PBE0-D3(BJ)": 3.06, "r²SCAN-D4": 3.05, "B2GP-PLYP-D3(BJ)": 3.3, "CCSD(T)": 3.27}, {"member": "e⁻ + GaMe2(OtBu) → GaMe2⁻ + OtBu (X = OtBu, tert-butoxo)", "ωB97M-V": 3.13, "PBE0-D3(BJ)": 3.05, "r²SCAN-D4": 3.03, "B2GP-PLYP-D3(BJ)": 3.3}, {"member": "e⁻ + GaMe2(OCH2CF3) → GaMe2⁻ + OCH2CF3 (X = OCH2CF3, 2,2,2-trifluoroethoxo)", "ωB97M-V": 3.31, "PBE0-D3(BJ)": 3.21, "r²SCAN-D4": 3.22, "B2GP-PLYP-D3(BJ)": 3.45}, {"member": "e⁻ + GaMe2(OPh) → GaMe2⁻ + OPh (X = OPh, phenoxo)", "note": "In the reference determinant of B2GP-PLYP-D3(BJ), OPh is a mixture of spins (⟨S²⟩ is 0.97, against 0.75 for a pure doublet), which makes B2GP-PLYP-D3(BJ) less sure.", "ωB97M-V": 2.48, "PBE0-D3(BJ)": 2.45, "r²SCAN-D4": 2.42, "B2GP-PLYP-D3(BJ)": 2.8}, {"member": "e⁻ + GaMe2(OSiH3) → GaMe2⁻ + SiH3O (X = OSiH3, siloxo)", "ωB97M-V": 3.9, "PBE0-D3(BJ)": 3.84, "r²SCAN-D4": 3.83, "B2GP-PLYP-D3(BJ)": 4.09, "CCSD(T)": 4.03}, {"member": "e⁻ + GaMe2(OSiMe3) → GaMe2⁻ + OSiMe3 (X = OSiMe3, trimethylsiloxo)", "ωB97M-V": 3.85, "PBE0-D3(BJ)": 3.79, "r²SCAN-D4": 3.76, "B2GP-PLYP-D3(BJ)": 4.05}, {"member": "e⁻ + GaMe2(SH) → GaMe2⁻ + SH (X = SH, sulfanyl)", "ωB97M-V": 2.83, "PBE0-D3(BJ)": 2.89, "r²SCAN-D4": 2.86, "B2GP-PLYP-D3(BJ)": 2.88, "CCSD(T)": 2.8}, {"member": "e⁻ + GaMe2(SMe) → GaMe2⁻ + SMe (X = SMe, methanethiolato)", "ωB97M-V": 2.58, "PBE0-D3(BJ)": 2.63, "r²SCAN-D4": 2.6, "B2GP-PLYP-D3(BJ)": 2.66, "CCSD(T)": 2.6}, {"member": "e⁻ + GaMe2(StBu) → GaMe2⁻ + StBu (X = StBu, tert-butanethiolato)", "ωB97M-V": 2.63, "PBE0-D3(BJ)": 2.67, "r²SCAN-D4": 2.63, "B2GP-PLYP-D3(BJ)": 2.72}, {"member": "e⁻ + GaMe2(O2CH) → GaMe2⁻ + O2CH (X = O2CH, formato)", "ωB97M-V": 4.14, "PBE0-D3(BJ)": 3.99, "r²SCAN-D4": 3.89, "B2GP-PLYP-D3(BJ)": 4.32, "CCSD(T)": 4.24}, {"member": "e⁻ + GaMe2(OAc) → GaMe2⁻ + OAc (X = OAc, acetato)", "ωB97M-V": 4.09, "PBE0-D3(BJ)": 3.9, "r²SCAN-D4": 3.79, "B2GP-PLYP-D3(BJ)": 4.1, "CCSD(T)": 4.12}, {"member": "e⁻ + GaMe2(acac) → GaMe2⁻ + acac (X = acac, acetylacetonato)", "ωB97M-V": 3.69, "PBE0-D3(BJ)": 3.69, "r²SCAN-D4": 3.73, "B2GP-PLYP-D3(BJ)": 3.93}, {"member": "e⁻ + GaMe2(hfac) → GaMe2⁻ + hfac (X = hfac, hexafluoroacetylacetonato)", "ωB97M-V": 3.91, "PBE0-D3(BJ)": 3.93, "r²SCAN-D4": 3.96, "B2GP-PLYP-D3(BJ)": 4.21}, {"member": "e⁻ + GaMe2(Me-amd) → GaMe2⁻ + Me-amd (X = Me-amd, N,N'-dimethylacetamidinato)", "ωB97M-V": 3.17, "PBE0-D3(BJ)": 3.15, "r²SCAN-D4": 3.07, "B2GP-PLYP-D3(BJ)": 3.42}, {"member": "e⁻ + GaMe2(iPr-amd) → GaMe2⁻ + iPr-amd (X = iPr-amd, N,N'-diisopropylacetamidinato)", "ωB97M-V": 3.3, "PBE0-D3(BJ)": 3.28, "r²SCAN-D4": 3.2, "B2GP-PLYP-D3(BJ)": 3.56}, {"member": "e⁻ + GaMe2(dmae) → GaMe2⁻ + dmae (X = dmae, 2-dimethylaminoethoxo)", "ωB97M-V": 3.74, "PBE0-D3(BJ)": 3.55, "r²SCAN-D4": 3.44, "B2GP-PLYP-D3(BJ)": 3.99}, {"member": "e⁻ + GaMe2(dmp) → GaMe2⁻ + dmp (X = dmp, 3-dimethylaminopropyl)", "ωB97M-V": 2.86, "PBE0-D3(BJ)": 2.79, "r²SCAN-D4": 2.69, "B2GP-PLYP-D3(BJ)": 2.96}], "agreement": {"margin": 0.05, "all methods": {"on_each_member's_sign": {"agree": 58, "disagree": 0}, "on_each_pair's_order": {"agree": 1489, "disagree": 40, "too_close_to_tell": 124}}, "PBE0-D3(BJ) against ωB97M-V": {"on_each_member's_sign": {"agree": 58, "disagree": 0}, "on_each_pair's_order": {"agree": 1532, "disagree": 7, "too_close_to_tell": 114}, "mean_difference": -0.0271, "mean_absolute_difference_as_percent_of_the_mean_size": 2.1, "mean_absolute_difference_in_changes_between_members_as_percent_of_their_mean_size": 8.5}, "r²SCAN-D4 against ωB97M-V": {"on_each_member's_sign": {"agree": 58, "disagree": 0}, "on_each_pair's_order": {"agree": 1512, "disagree": 15, "too_close_to_tell": 126}, "mean_difference": -0.0978, "mean_absolute_difference_as_percent_of_the_mean_size": 4.3, "mean_absolute_difference_in_changes_between_members_as_percent_of_their_mean_size": 12.9}, "B2GP-PLYP-D3(BJ) against ωB97M-V": {"on_each_member's_sign": {"agree": 58, "disagree": 0}, "on_each_pair's_order": {"agree": 1528, "disagree": 16, "too_close_to_tell": 109}, "mean_difference": 0.121, "mean_absolute_difference_as_percent_of_the_mean_size": 4.5, "mean_absolute_difference_in_changes_between_members_as_percent_of_their_mean_size": 11.8}, "CCSD(T) against ωB97M-V": {"on_each_member's_sign": {"agree": 37, "disagree": 0}, "on_each_pair's_order": {"agree": 625, "disagree": 1, "too_close_to_tell": 40}, "mean_difference": 0.0319, "mean_absolute_difference_as_percent_of_the_mean_size": 1.9, "mean_absolute_difference_in_changes_between_members_as_percent_of_their_mean_size": 8.0}}}]}